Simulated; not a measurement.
{"formula": "SrCO3", "space_group": "Pnma", "property": "the elastic constants, and the bulk, shear and Young's moduli", "method": {"name": "small strains, starting from the crystal as relaxed in rVV10", "program": "VASP 6.6.1", "run_in": "rVV10", "as_run": ["VASP strained the relaxed crystal, in rVV10."], "by_quantity": ["bulk modulus: rVV10, Hill's mean"], "in_general": "The cell is strained slightly along each independent direction, its atoms are relaxed, and the elastic constants are read from the stresses, in the ground state's own method and magnetic order. The moduli are Hill's means for a dense polycrystal at 0 K. They say how a perfect crystal gives at first, and nothing of when it yields or breaks. Our DFT code, VASP or ABINIT gives the forces and stresses, and our own scripts fit the constants to them. Outside our DFT code they also relax the atoms, and they correct VASP's stress for its cutoff."}, "notes": ["VASP strained the relaxed crystal, in rVV10."], "structure": {"cell": {"a": 6.013, "b": 5.144, "c": 8.463}, "sites": [["Sr", "4c", 0.2428, 0.25, 0.0835], ["C", "4c", 0.0866, 0.25, 0.7407], ["O", "4c", 0.0971, 0.25, 0.5875], ["O", "8d", 0.0871, 0.0311, 0.8181]], "relaxed_in": "rVV10", "starting_structure": "a measured one from the Crystallography Open Database"}, "values": {"bulk_modulus_in_GPa": 65, "shear_modulus_in_GPa": 31, "Young's_modulus_in_GPa": 81}, "notes_on_the_results": {"notes": ["Elastic constants in GPa (atoms relaxed under strains of about 1%, x along a and y in the plane of a and b): C₁₁ = 77.1, C₁₂ = 35.6, C₁₃ = 45.3, C₂₂ = 152, C₂₃ = 58.8, C₃₃ = 105, C₄₄ = 36.2, C₅₅ = 35.0, C₆₆ = 27.0.", "A polycrystal, by Hill's mean: bulk modulus 65.1 GPa, shear modulus 31.5 GPa, Young's modulus 81.4 GPa, Poisson's ratio 0.29."]}, "run_times": {"this_calculation": ["The learned potential PET-OMat, finite-difference Hessian to precondition DFT's relaxation, 7 runs (20 atoms): 11 to 12 s each on 4 vCPUs (Intel Xeon), summing to 82 s.", "VASP, rVV10 relaxation in a fixed cell for the elastic constants, 7 runs (20 atoms, 72 k-points): from 1.9 min (2 steps) to 4.0 min (3 steps) on 32 vCPUs, summing to 20 min.", "Together these used 11 vCPU-hours."]}}